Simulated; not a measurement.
{"formula": "Ag(BF4)2", "space_group": "C2/m", "property": "magnetic ordering temperature, exchange couplings and magnons", "method": {"name": "r²SCAN+rVV10 fit to collinear orders' energies, with a classical Monte Carlo", "program": "The DFT code and UppASD 6.0.2", "known_error": "Our tests had too few crystals with such spins to give its error."}, "notes": ["These values belong to the calculated collinear order, which may well not be the real one, and another order would have others.", "The couplings are from the energies of collinear orders, with the relaxed crystal held. 10 runs were made, in cells of up to 22 atoms. The k-meshes have 40 to 48 points.", "The model leaves out anisotropy, which can hold a collinear order against a small gain.", "The Curie–Weiss temperature is much rougher than an ordering temperature, and can have the wrong sign where couplings compete.", "A coupling's neighbours are the number of such pairs that an atom of its first site has, on average.", "With the same couplings, quantum spins S would have mean-field and Curie–Weiss temperatures (S + 1)/S times as large as these classical ones.", "The remaining notes are on the crystal's structure and ground state.", "Without a U, the gap in r²SCAN+rVV10 of a compound with moments on an open d shell can be several times too narrow.", "r²SCAN+rVV10 can choose the wrong magnetic order, or give one to a crystal that really has none."], "caution": "The crystal's structure or ground state is in some doubt; see the notes after the results.", "values": {"curie_temperature_K": null, "mean_field_temperature_K": null, "curie_weiss_temperature_K": 2.1, "model_keeps_the_order": false, "magnon_bandwidth_meV": null, "mean_spins_with_what_they_induce_μB": {"Ag": 1.0}, "chief_couplings": [{"pair": "Ag–Ag", "distance_Å": 4.76, "neighbours": 2, "J_meV": 0.05}, {"pair": "Ag–Ag", "distance_Å": 5.27, "neighbours": 4, "J_meV": 0.2}, {"pair": "Ag–Ag", "distance_Å": 5.93, "neighbours": 2, "J_meV": -0.17}, {"pair": "Ag–Ag", "distance_Å": 6.95, "neighbours": 4, "J_meV": 0.0}, {"pair": "Ag–Ag", "distance_Å": 7.6, "neighbours": 4, "J_meV": 0.0}]}, "structure": {"cell": {"a": 8.706, "b": 5.93, "c": 4.756, "beta": 92.8}, "sites": [["Ag", "2a", 0, 0, 0], ["B", "4i", 0.3182, 0, 0.671], ["F", "4i", 0.1465, 0, 0.67], ["F", "4i", 0.3519, 0, 0.3964], ["F", "8j", 0.1334, 0.3076, 0.1838]], "relaxed_in": "r²SCAN+rVV10", "starting_structure": "a calculated one from the Alexandria database"}, "ground_state": {"method": "r²SCAN+rVV10", "program": "dft", "energy_above_hull_meV_per_atom": 11, "magnetic_order": "ferromagnetic", "kind_of_order_is_decided_in_this_method": false}, "notes_on_the_results": {"notes": ["They are fitted to E = −Σ J e·e over pairs of unit vectors, so a positive J favours parallel spins. There are 5 couplings, out to 7.6 Å, which take in those of longer bonds. The fit has no separate term for one bond within that reach. They have as many terms as there are energies, so nothing tests the fit. Divalent silver is like divalent copper, for which KCuF₃ came out over four times too warm, and it has hardly been tested here.", "All of one atom's couplings add up to: Ag +0.55 meV.", "Cooled in UppASD, the model ends in a spiral with a period of about 19 Å, 0.07 meV per spin below this order. That gain is 19.7% of the cooled state's energy. In that state the Ag–Ag pairs at 5.27 Å that are parallel in this order have a mean cosine of +0.57, and the Ag–Ag pairs at 5.93 Å that are parallel in this order have a mean cosine of −0.35.", "In a classical Monte Carlo (UppASD) the cooled state orders at 1.4 K, against 2.6 K in mean field. Since that state isn't the collinear order that was calculated, neither of its temperatures is given as a value.", "The remaining notes are on the crystal's structure and ground state.", "The crystal's relaxation moved far from the starting structure.", "The magnetic order is undecided, since the lowest states are too close to rank with confidence.", "The gap depends on the order: in r²SCAN+rVV10 and on the same k-points, another state, with opposed spins and no net moment, has a gap that is 0.16 eV wider."]}, "run_times": {"this_property": ["r²SCAN+rVV10 single point, 10 runs (22 atoms, spin-polarised): from 6 s (45 k-points) to 10 s (40 k-points) on 16 vCPUs (AMD EPYC), summing to 83 s.", "UppASD, classical Heisenberg Monte Carlo temperature scan with the model's ground state (1 spin and 8 couplings per cell, supercells of some thousands of spins): 38 s on 16 vCPUs (Intel Xeon).", "Together these used 32 vCPU-minutes."]}}